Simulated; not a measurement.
{"formula": "Np2O2BrCl", "space_group": "P4mm", "property": "relaxed structure and formation energy", "method": {"name": "r²SCAN+U (U = 1 eV on Np)", "program": "dft", "known_error": "On 18 oxides and halides of Np and Pu in our tests, each left out of the fit of its elements' energies, it missed measured formation enthalpies by 0.04 eV per atom on average, but, partly against estimated enthalpies, it put some halides 0.05 to 0.27 too low."}, "notes": ["A learned potential took the relaxation's first steps, and DFT finished it. No distortion of lower symmetry was looked for, except any that an order of spins or orbitals brings, so the crystal may be unstable against one.", "The values with spin–orbit coupling rest on a further run, with no atom moved and the spins started along c. All the others leave it out.", "The hull is built from a list of measured and predicted phases of these elements, in the same method. Most of those were relaxed by a learned potential and then loosely by DFT, which in a few left the potential's cell as it was.", "The energies of the metals with a U, and of O₂, F₂ and Cl₂, each have a shift that is fitted to measured formation enthalpies.", "In our tests on halides, partly against estimated enthalpies, the method favoured trivalent Np too much, by up to 0.25 eV per atom, which bears on the energy above the hull.", "A label such as Np1 counts that element's sites, in the structure's order.", "Our list of phases has no other structure of this formula, so none was compared.", "The moments on neptunium are the spins alone, without the orbital moment, which opposes the spin and is usually as large or larger. The real moments on neptunium, and their order, may be quite different, or they may vanish.", "Neptunium has no stable isotope, so this crystal is radioactive.", "The formation energy isn't corrected for spin–orbit coupling.", "In our tests on NpO₂ and PuO₂, the gap in r²SCAN+U was 0.9 to 1.4 eV too narrow (against the measured gaps in McCleskey et al., J. Appl. Phys. 113, 013515, 2013).", "r²SCAN+U can choose the wrong magnetic order, or give one to a crystal that really has none."], "caution": "Some of these results are doubtful; see the notes after them.", "values": {"formation_energy_eV_per_atom": -3.059, "energy_above_hull_meV_per_atom": 5, "band_gap_eV": 1.64, "gap_is_direct": false, "least_direct_gap_eV": 2.0, "density_g_per_cm3": 8.7, "volume_Å3_per_atom": 19.76, "magnetic_order": "ferromagnetic", "kind_of_order_is_decided_in_this_method": false, "net_moment_μB_per_formula_unit": 8.0, "band_gap_with_spin_orbit_eV": 1.56, "dimensions_of_bonding": 3, "is_polar": true, "nearest_neighbours_Å": {"Np–O": 2.36, "Np–Cl": 3.14, "Np–Br": 3.23}, "neighbours": {"Np1": "4 O at 2.37 Å, 4 Cl at 3.14 Å and 1 Br at 3.29 Å [1 more Br at 3.95 Å]", "Np2": "4 O at 2.36 Å, 4 Br at 3.23 Å and 1 Cl at 3.49 Å [1 more Cl at 3.75 Å]", "O": "4 Np (2 at 2.36 and 2 at 2.37 Å)", "Br": "5 Np (4 at 3.23 and 1 at 3.29 Å)", "Cl": "5 Np (4 at 3.14 and 1 at 3.49 Å)"}, "shortest_distances_of_other_pairs_Å": {"Np–Np": 3.77}, "lowest_mixture_of_other_formulas": [{"formula": "NpOBr", "space_group": "P4/nmm", "share_of_atoms": 0.5, "formation_energy_eV_per_atom": -2.958, "structure_is_by_analogy": true}, {"formula": "NpOCl", "space_group": "P4/nmm", "share_of_atoms": 0.5, "formation_energy_eV_per_atom": -3.17, "structure_is_by_analogy": true}], "energy_above_that_mixture_meV_per_atom": 5}, "structure": {"cell": {"a": 4.046, "c": 7.242}, "sites": [["Np", "1a", 0, 0, 0], ["Np", "1b", 0.5, 0.5, 0.3389], ["O", "2c", 0.5, 0, 0.1714], ["Br", "1a", 0, 0, 0.5453], ["Cl", "1b", 0.5, 0.5, 0.8213]], "relaxed_in": "r²SCAN+U (U = 1 eV on Np)", "before_relaxation": {"source": "a calculated one from the Open Quantum Materials Database", "space_group": "P4mm", "cell": {"a": 4.032, "c": 7.336}, "sites": [["Np", "1a", 0, 0, 0], ["Np", "1b", 0.5, 0.5, 0.3449], ["O", "2c", 0.5, 0, 0.1736], ["Br", "1a", 0, 0, 0.5504], ["Cl", "1b", 0.5, 0.5, 0.8206]]}}, "notes_on_the_results": {"notes": ["Through its 4 O, 1 Br and 4 Cl, Np1 shares faces with 4 Np, edges with 8 Np, and corners with 4 Np. Through its 4 O, 4 Br and 1 Cl, Np2 shares faces with 4 Np, edges with 8 Np, and corners with 4 Np.", "The formation energy is relative to Np's fitted energy, O₂'s fitted energy, solid Br₂ and Cl₂'s fitted energy.", "The magnetic order is undecided, since the lowest states are too close to rank with confidence.", "The gap depends on the order: in r²SCAN+U and on the same k-points, another state, with opposed spins and no net moment, has a gap that is 0.36 eV wider.", "An order of the f orbitals shifts atoms by up to 0.03 Å, which is averaged out in the structure that is given. Before that averaging, Np1 has 4 O (1 at 2.33, 2 at 2.38 and 1 at 2.42 Å); Np2 has 4 O (1 at 2.31, 2 at 2.36 and 1 at 2.40 Å).", "Occupations of the f shells' natural orbitals, out of 1 for each spin, with U = 1 eV on Np: Np1, majority 0.99 × 3, 0.97, 0.04, 0.03 × 2 and minority 0.04, 0.03, 0.02 × 3, 0.01 × 2; Np2, majority 0.99 × 3, 0.97, 0.05, 0.04, 0.03 and minority 0.04, 0.03 × 2, 0.02 × 2, 0.01 × 2. These 5f orbitals are found without spin–orbit coupling, which would mix them, so the real states are combinations of them.", "The electrons with a U may settle in several states, and this is the lowest that a search found in this cell. The orbitals with a U have less symmetry than the starting structure, and the atoms were free to follow.", "The band gap is indirect, from A to Γ. Both edges of the gap belong to the majority spin. The least direct gap within one spin lies at Γ."]}, "run_times": {"relaxation_and_ground_state": ["The learned potential PET-OMat, first guess at the structure, which DFT may not use (6 atoms): 15 s on 4 vCPUs (AMD EPYC).", "r²SCAN+U single point, 21 runs (spin-polarised): from 16 s (6 atoms, 48 k-points, light settings) to 88 s (6 atoms, 72 k-points) on 4 vCPUs (Intel Xeon), summing to 17 min.", "r²SCAN+U single point (24 atoms, 16 k-points, spin-polarised, light settings): 39 s on 16 vCPUs (Intel Xeon).", "r²SCAN+U search for the lowest filling of the orbitals, 3 runs (6 atoms, spin-polarised, light settings): from 17 s (18 k-points) to 94 s (32 k-points) on 4 vCPUs (Intel Xeon), summing to 2.4 min.", "r²SCAN+U relaxation, 3 runs (6 atoms, 72 k-points, spin-polarised): from 3.0 min to 4.8 min (both of those: 6 steps) on 4 vCPUs (Intel Xeon), summing to 12 min.", "r²SCAN+U relaxation, 4 runs (spin-polarised): from 1.8 min (6 atoms, 336 k-points, 2 steps) to 4.1 min (6 atoms, 512 k-points, 8 steps) on 16 vCPUs (Intel Xeon), summing to 13 min.", "r²SCAN+U relaxation (24 atoms, 128 k-points, spin-polarised, 10 steps): 95 min on 32 vCPUs (Intel Xeon).", "r²SCAN+U relaxation, with its SCF unconverged (24 atoms, 128 k-points, spin-polarised, 8 steps): 50 min on 16 vCPUs (Intel Xeon).", "r²SCAN+U single point with band energies, 2 runs (6 atoms, 512 k-points, spin-polarised): 59 s (bands at 21 k-points) and 68 s (bands at 149 k-points) on 16 vCPUs (Intel Xeon).", "r²SCAN+U single point with band energies (6 atoms, 60 k-points, bands at 16 k-points, spin-polarised): 52 s on 4 vCPUs (Intel Xeon).", "r²SCAN+U+SOC single point with band energies (6 atoms, 60 k-points, bands at 16 k-points): 2.0 min on 4 vCPUs (Intel Xeon).", "Together these used 70 vCPU-hours."]}}